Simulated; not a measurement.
{"formula": "SnO2", "space_group": "P4_2/mnm", "property": "the electronic and static permittivities, Born charges and optical vibrations at Γ", "method": {"name": "the dielectric response, starting from the crystal as relaxed in r²SCAN+rVV10", "program": "our DFT code", "run_in": "r²SCAN+rVV10", "as_run": ["Our DFT code calculated the response to a field by perturbation theory in r²SCAN, and the vibrations at Γ from displacements in r²SCAN+rVV10, for the relaxed crystal."], "by_quantity": ["birefringence: r²SCAN, of the electrons alone, at long wavelengths; in size", "electronic permittivity: r²SCAN", "refractive index: r²SCAN, of the electrons alone, at long wavelengths"], "in_general": "Perturbation theory gives the electronic permittivity and, except in most magnets, the Born charges. Where it can't take the ground state's functional, another stands in. Harmonic vibrations give the ions' part. Against measurements, r²SCAN's electronic permittivity was typically 5% off (HSE06's 2%), at worst 31% high or 66% low, and the top frequency 3%. Across 120 crystals, r²SCAN's static permittivity was typically 4% off below 20, and 21% above. Our DFT code gives the electrons' response and force constants. A repeat uses VASP. Our own scripts take slopes where runs give only forces or Berry phases, impose symmetry and sum rules, find the modes, and apply Gonze and Lee's formulas."}, "notes": ["Our DFT code calculated the response to a field by perturbation theory in r²SCAN, and the vibrations at Γ from displacements in r²SCAN+rVV10, for the relaxed crystal."], "structure": {"cell": {"a": 4.745, "c": 3.199}, "sites": [["Sn", "2a", 0, 0, 0], ["O", "4f", 0.3058, 0.3058, 0]], "relaxed_in": "r²SCAN+rVV10", "starting_structure": "a measured one from the Crystallography Open Database"}, "values": {"electronic_permittivity": "4.09 (in r²SCAN)", "static_permittivity": 11.1, "refractive_index": "2.022 (in r²SCAN)", "birefringence": "0.086 (in r²SCAN)", "lowest_optical_vibration_at_Γ_in_cm⁻¹": 111, "highest_vibration_at_Γ_without_the_longitudinal_shift_in_cm⁻¹": 772, "highest_vibration_at_Γ_with_the_longitudinal_shift_in_cm⁻¹": 772}, "notes_on_the_results": {"notes": ["Electronic permittivity ε∞, with the ions held: 3.97 in the plane of a and b and 4.32 along c, with a mean of 4.09. Well below the gap and above the vibrations, the mean gives a refractive index of 2.022, and the birefringence is 0.086, with the higher index for a field along c.", "Born charges in e, as means over directions: Sn +4.27 (principal values +3.71, +4.53 and +4.56), O −2.13 (principal values −2.78, −2.27 and −1.36).", "Static permittivity, with the ions free and the cell held: 11.9 in the plane of a and b and 9.47 along c, with a mean of 11.1. Of the 7.01 that the ions add to the mean, 3.41 comes from the vibration at 239 cm⁻¹ (kinetic energy 75% O and 25% Sn), 1.72 from that at 465 cm⁻¹ (79% O and 21% Sn) and 1.14 from that at 608 cm⁻¹ (93% O). The polar vibrations' mean frequency, weighted by what each adds and taken over inverse squares, is 296 cm⁻¹.", "Optical vibrations at Γ, without the longitudinal shift, in cm⁻¹: 111, 151, 239* (×2), 287* (×2), 371, 465*, 471 (×2), 568, 608* (×2), 634, 772. Those marked * are infrared-active. The lowest one's kinetic energy is 100% O, and the highest one's 100% O. With the field that a long polar wave brings, the polar vibrations reach 753 cm⁻¹ at most, so the highest frequency is still the 772 of one that isn't polar."]}, "run_times": {"this_calculation": ["Our DFT code, r²SCAN+rVV10 finite-difference Γ-point phonons with their ground state (6 atoms, 192 k-points): 21 s on 16 vCPUs (Intel Xeon).", "Our DFT code, r²SCAN DFPT permittivity and Born charges with their ground state (6 atoms, 192 k-points, 768-point k-mesh for the field's response in a reduced basis): 2.5 min on 4 vCPUs (Intel Xeon).", "Together these used 16 vCPU-minutes."]}}